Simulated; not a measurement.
{"material": "P-6m2 WN(0001) on I4/mcm W₅Si₃(110)", "family": "joints between two conductors", "design": {"substrate": "W5Si3", "film": "WN", "fit": 1}, "method": "One abrupt interface between two stoichiometric slabs in vacuum, at 0 K, with the film strained to the substrate. Indices are on the axes of each space group's standard setting. Each crystal was relaxed beforehand in r²SCAN+rVV10 in VASP. The learned potential PET-MAD ranked its faces and endings, and with D3 chose the arrangement, and but for magnetic metals and some other magnets set the film's thinning and inner displacements and each slab's far face, which DFT holds as they are. r²SCAN+rVV10 in our DFT code (PAW, 480 eV, dipole correction) relaxed up to 6 Å on each side of the interface, and the same atoms of each slab alone, for up to three pairs of endings. The values are those of the pair with the highest work of separation less the cost of its two cuts, which is the potential's less what the bare slabs gain in DFT.", "check_against_measurements": {"summary": "The works were compared with published values for 30 pairs. The 6 pairs of solid elements, whose values rest on estimated surface energies, were 0.27 J/m² off (root mean square), but the 24 of a metal on a carbide, nitride or boride, mostly measured as liquid drops and then raised by 28% (the median by which the solid metals' calculated surface energies exceed their liquids' measured surface tensions), were 1.3 J/m² too high on average, and their differences hardly beat predicting none (1.15 against 1.26 J/m²). The work functions of 41 faces, nearly all of elements, were 0.31 eV off, and 0.11 eV too low on average. Works between other compounds, and the distance, are unchecked. About a fifth of the library was added after this comparison: most of its magnets, ordered alloys and semimetals, every crystal of over 24 atoms, and those with Pr, Nd or a noble gas.", "properties": {"work of separation": {"bar": "missed, with an error in a change of 1.18 J/m², against a bar of 0.45 and 1.44 for predicting no change", "least_change_taken_as_resolved": "1.45 J/m²"}, "contact potential": {"bar": "missed, with an error in a change of 0.41 eV, against a bar of 0.30 and 0.82 for predicting no change", "least_change_taken_as_resolved": "0.45 eV"}}}, "warnings": ["Nothing tests whether the two crystals would react, or whether this interface could be grown. Other faces, endings or oxygen contents can give very different values."], "substrate": {"formula": "W5Si3", "space_group": "I4/mcm", "lattice_lengths_A": [9.595, 9.595, 4.925], "face": "(110)", "cells_in_the_ending": 1, "outer_planes_before_relaxing": "W₂Si, W₂ at 1.0 Å, W₂Si₂ at 2.4 Å", "bare_work_function_eV": 4.7}, "film": {"formula": "WN", "space_group": "P-6m2", "lattice_lengths_A": [2.845, 2.845, 2.888], "face": "(0001)", "cells_in_the_ending": 1, "outer_planes_before_relaxing": "W, N at 1.4 Å, W at 2.9 Å", "note": "The lattice lengths are the unstrained crystal's, and the bare levels the strained film's.", "bare_work_function_eV": 5.37}, "fit": "5 cells of WN(0001) on 1 of W₅Si₃(110), with [10-10] along [001], in 33.4 Å² and 72 atoms; the film is strained by +0.0% and −4.6% in the plane and +1.8% along its normal", "values": {"work_of_separation_J_per_m2": 6.26, "shortest_distance_across_A": 2.53, "contact_potential_eV": 0.67}, "standard_errors": {}, "definitions": {"work_of_separation_J_per_m2": "The energy to part the interface into two relaxed slabs, with the film still strained.", "shortest_distance_across_A": "The shortest distance between an atom of the substrate and one of the film.", "contact_potential_eV": "The film's work function less the substrate's, on the bare faces that join."}, "search": ["the learned potential PET-MAD, with D3's dispersion, relaxed 48 placings of 6 pairs of endings, and has a work of separation of 6.29 J/m² for this one", "W₅Si₃ ends, before relaxing and in one cell of its face, in W₂Si, W₂ at 1.0 Å, W₂Si₂ at 2.4 Å", "WN ends, before relaxing and in one cell of its face, in W, N at 1.4 Å, W at 2.9 Å"], "other_endings": ["in the same DFT with W₅Si₃ ending in Si₂, W₂Si at 1.0 Å, W₂ at 2.0 Å, which ranks 0.36 J/m² behind: contact potential +0.55 eV and work of separation 5.92 J/m² (its joined cell's furthest atom, of W, moved 0.92 Å)", "in the same DFT with W₅Si₃ ending in Si, W₂Si at 1.0 Å, W₂ at 2.0 Å, which ranks 0.45 J/m² behind: contact potential +0.41 eV and work of separation 5.87 J/m² (its joined cell's furthest atom, of W, moved 1.01 Å)"], "bonding": "shortest distance across 2.53 Å (W–W, the film's atom first); contacts within 1.17 times their covalent radii and 0.7 Å of both atoms' shortest: W–W 35.9 per nm² at 2.53–3.33 Å, W–Si 9.0 per nm² at 2.59–2.78 Å", "structure": {"cell_A": [[4.925, 0.0, 0.0], [2.463, 6.785, 0.0], [0.0, 0.0, 38.4]], "symbols": "Si Si W W Si W W W W Si Si W W Si W W Si Si W W Si W W W W Si Si W W Si W W N W N W N W N W N W N W N W N W N W N W N W N W N W N W N W N W N W N W N W N W", "substrate_atoms": 32, "positions_from_the_learned_potential_A": [[1.23, 0.01, 6.91], [3.69, 0.0, 6.91], [4.92, 4.76, 8.02], [4.93, 2.03, 8.02], [2.46, 3.39, 8.01], [2.46, 1.05, 8.96], [2.46, 5.73, 8.96], [6.16, 3.39, 10.4], [3.7, 3.39, 10.39], [4.93, 5.69, 10.35], [4.93, 1.1, 10.35], [2.47, 5.78, 11.72], [2.46, 1.0, 11.72], [2.46, 3.39, 12.63], [4.93, 2.03, 12.75], [4.93, 4.76, 12.75], [3.69, 0.0, 13.75], [1.23, 0.0, 13.75], [2.46, 4.74, 14.74], [2.47, 2.04, 14.73], [4.93, 3.39, 14.85], [4.92, 1.02, 15.76], [4.93, 5.76, 15.77], [3.71, 3.39, 17.12], [1.23, 3.37, 17.13], [2.49, 5.72, 17.09], [2.45, 1.07, 17.09], [4.96, 5.86, 18.63], [4.95, 0.92, 18.71], [4.85, 3.43, 19.51], [2.48, 1.97, 19.41], [2.38, 4.69, 19.35], [5.0, 3.57, 31.49], [3.4, 3.57, 30.34], [5.05, 3.57, 28.81], [3.44, 3.57, 27.41], [5.06, 3.57, 25.97], [3.41, 3.56, 24.51], [5.03, 3.58, 23.11], [3.41, 3.59, 21.65], [2.54, 4.93, 31.49], [5.86, 4.93, 30.34], [2.59, 4.93, 28.81], [5.9, 4.93, 27.41], [2.6, 4.93, 25.97], [5.9, 4.92, 24.52], [2.56, 4.9, 23.14], [5.84, 4.93, 21.6], [5.0, 0.85, 31.49], [3.4, 0.85, 30.34], [5.05, 0.85, 28.81], [3.44, 0.85, 27.41], [5.06, 0.85, 25.97], [3.44, 0.87, 24.5], [5.06, 0.88, 23.16], [3.49, 0.79, 21.55], [5.0, 6.28, 31.49], [3.4, 6.28, 30.34], [5.05, 6.28, 28.81], [3.44, 6.28, 27.41], [5.06, 6.29, 25.97], [3.44, 6.28, 24.44], [5.1, 6.29, 23.16], [3.55, 6.37, 20.79], [2.54, 2.21, 31.49], [0.93, 2.21, 30.34], [2.59, 2.21, 28.81], [0.97, 2.21, 27.41], [2.6, 2.21, 25.97], [0.97, 2.22, 24.51], [2.58, 2.17, 23.05], [0.93, 2.17, 21.59]], "relaxed_positions_A": [[1.23, 0.01, 6.91], [3.69, 0.0, 6.91], [4.92, 4.76, 8.02], [4.93, 2.03, 8.02], [2.46, 3.39, 8.01], [2.46, 1.05, 8.96], [2.46, 5.73, 8.96], [6.16, 3.39, 10.4], [3.7, 3.39, 10.39], [4.93, 5.69, 10.35], [4.93, 1.1, 10.35], [2.47, 5.78, 11.72], [2.46, 1.0, 11.72], [2.46, 3.39, 12.63], [4.93, 2.03, 12.75], [4.93, 4.76, 12.75], [3.69, 0.0, 13.75], [1.23, 0.0, 13.75], [2.46, 4.75, 14.76], [2.46, 2.02, 14.76], [4.92, 3.39, 14.85], [4.92, 1.03, 15.79], [4.93, 5.76, 15.77], [3.7, 3.39, 17.14], [1.23, 3.38, 17.13], [2.51, 5.72, 17.1], [2.45, 1.08, 17.11], [4.96, 5.86, 18.64], [4.95, 0.91, 18.69], [4.86, 3.42, 19.51], [2.48, 1.96, 19.43], [2.37, 4.72, 19.36], [5.01, 3.58, 31.5], [3.4, 3.58, 30.34], [5.06, 3.58, 28.82], [3.44, 3.58, 27.42], [5.05, 3.58, 25.97], [3.42, 3.57, 24.52], [5.06, 3.58, 23.1], [3.43, 3.59, 21.67], [2.55, 4.94, 31.5], [5.87, 4.94, 30.34], [2.6, 4.94, 28.82], [5.91, 4.94, 27.42], [2.6, 4.93, 25.97], [5.9, 4.94, 24.53], [2.58, 4.92, 23.13], [5.88, 4.95, 21.6], [5.01, 0.87, 31.5], [3.4, 0.87, 30.34], [5.06, 0.87, 28.82], [3.44, 0.87, 27.42], [5.06, 0.86, 25.97], [3.43, 0.87, 24.51], [5.07, 0.88, 23.17], [3.52, 0.79, 21.57], [5.01, 6.3, 31.5], [3.4, 6.3, 30.34], [5.06, 6.3, 28.82], [3.44, 6.3, 27.42], [5.05, 6.3, 25.97], [3.43, 6.28, 24.45], [5.09, 6.29, 23.16], [3.55, 6.39, 20.85], [2.55, 2.23, 31.5], [0.94, 2.23, 30.34], [2.6, 2.23, 28.82], [0.98, 2.23, 27.42], [2.59, 2.22, 25.97], [0.96, 2.23, 24.53], [2.59, 2.19, 23.06], [0.97, 2.19, 21.61]], "largest_force_eV_per_A": 0.021}, "run_times": ["structure search with the learned potential PET-MAD and D3 (72 atoms): 168 s on 16 vCPUs (AMD EPYC).", "r²SCAN+rVV10 relaxation of a slab in our DFT code, 7 runs (32 to 72 atoms): 52 to 680 s each on 16 vCPUs (AMD EPYC, Intel Xeon).", "r²SCAN+rVV10 single point of a slab in our DFT code, 7 runs (32 to 72 atoms): 29 to 154 s each on 16 vCPUs (AMD EPYC, Intel Xeon)."]}